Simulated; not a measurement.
{"formula": "UNpO5", "space_group": "C2/c", "property": "effective masses", "method": {"name": "r²SCAN without spin–orbit coupling or phonons, as the bare bands' conductivity masses, averaged over each edge's carriers at 300 K", "program": "The DFT code and BoltzTraP2 26.3.1"}, "notes": ["A carrier's mass is the harmonic mean over directions.", "The distance to the next band is the least at one k-point, among the states within 0.1 eV of the edge.", "The masses are averaged over magnetic domains.", "The moments are held in their order, which a real crystal may have lost at 300 K. Another order, even of nearly the same energy, can halve or double a heavy mass.", "Values are capped at 50 mₑ. A heavier mass is only rough, and the interpolation's noise can make it far too light.", "In reality an actinide's 5f bands are much changed by spin–orbit coupling and by correlation, which are left out, so the figures for any edge that is made of them are only a rough guide.", "The remaining notes are on the crystal's structure and ground state.", "A partly filled 5f shell has several states in r²SCAN, and a calculation can end in one that is up to 0.1 eV per atom above the lowest, with another gap and another ranking of the magnetic orders.", "The ground state's moments on uranium and neptunium are the spins alone, without the orbital moments that spin–orbit coupling brings. The real moments on uranium and neptunium, and their order, may be quite different, or they may vanish.", "r²SCAN puts the filled 5f levels of uranium and neptunium too high and the empty ones too low, so the real gap may be much wider than r²SCAN's, as it was by 1.5 to 2 eV in our tests of three dioxides.", "The ground state's two gaps alone don't show whether spin–orbit coupling has inverted the bands.", "With spin–orbit coupling a gap in r²SCAN is usually too narrow, unless the bands are inverted, so it needn't be nearer the real one than the gap without.", "r²SCAN can choose the wrong magnetic order, or give one to a crystal that really has none."], "caution": "Some of these results are doubtful; see the notes after them.", "structure": {"cell": {"a": 9.272, "b": 6.674, "c": 8.052, "beta": 115.58}, "sites": [["U", "4e", 0, 0.463, 0.25], ["Np", "4a", 0, 0, 0], ["O", "4e", 0, 0.1045, 0.25], ["O", "8f", 0.0081, 0.2978, 0.9651], ["O", "8f", 0.2286, 0.4685, 0.3613]], "relaxed_in": "r²SCAN", "starting_structure": "a calculated one from the Alexandria database"}, "values": {"electron_mass_mₑ": 4.1, "electron_masses_by_direction_mₑ": {"along c": 1.8, "along b": 7.1, "normal to the bc plane": "over 50"}, "electron_density_of_states_mass_mₑ": 8.2, "effective_density_of_conduction_states_at_300_K_per_cm3": 5.9e+20, "distance_to_the_next_conduction_band_of_its_spin_eV": 0.0, "hole_mass_mₑ": "over 50", "hole_masses_by_direction_mₑ": {"along c": "over 50", "normal to the bc plane": "over 50", "along b": "over 50"}, "hole_density_of_states_mass_mₑ": 34, "effective_density_of_valence_states_at_300_K_per_cm3": 4.9e+21, "distance_to_the_next_valence_band_of_its_spin_eV": 0.0}, "ground_state": {"method": "r²SCAN", "program": "dft", "energy_above_hull_meV_per_atom": 38, "magnetic_order": "antiferromagnetic"}, "notes_on_the_results": {"notes": ["Electrons: 1.77 mₑ along c, 7.11 along b and 56 normal to the bc plane, with a harmonic mean of 4.15. Their density-of-states mass, with all bands and valleys, is 8.19 mₑ. At the edge's own wavevector, the next band of its spin lies 0.02 eV higher. Among the states within 0.1 eV of the edge, that vertical distance falls to zero.", "Holes: 120 mₑ along c, 2800 normal to the bc plane and 3200 along b, with a harmonic mean of 320. Their density-of-states mass, with all bands and valleys, is 33.8 mₑ. At the edge's own wavevector, the next band of its spin lies 0.04 eV lower. Among the states within 0.1 eV of the edge, that vertical distance falls to zero.", "The gap of these bands, 0.62 eV, is well under HSE06's, 2.57, so their edges may be other states than the real ones, or have other shapes.", "The magnetic cell is twice as large as the crystal's primitive cell. That folds the bands, so the next band can be the same one, brought from another wavevector."], "on_the_method": {"known_error": "We have no test on magnets or on bands as narrow as its electrons' and holes', whose masses depend strongly on the functional, and whose real carriers often hop as small polarons."}}, "run_times": {"this_property": ["r²SCAN single point with band energies, 5 runs (28 atoms, 96 k-points, spin-polarised): from 2.5 min (bands at 1 k-point) to 5.0 min (bands at 320 k-points) on 16 vCPUs (AMD EPYC), summing to 17 min.", "BoltzTraP2, band interpolation and Boltzmann transport (28 atoms, 18 bands, 342 irreducible k-points): 6 s on 4 vCPUs (Intel Xeon).", "Together these used 4.6 vCPU-hours."]}}